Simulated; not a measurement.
{"film": "amorphous In–Ga–Zn oxide (In:Ga:Zn = 1:4:1)", "defect": "an oxygen vacancy", "method": "Plane-wave PAW DFT in VASP 6.6.1, with the potentials In_d, Ga_d_GW, Zn, O and H, at 450 eV, in a periodic amorphous cell of about 72 metal atoms, made self-consistent at the one k-point (¼, ¼, ¼). Each run begins with a rough one in PBEsol, which in a charged cell gives a BRMIX warning, as it starts from neutral atoms. Every run is a single point at a structure that r²SCAN relaxed in our DFT code, in a cell that a learned potential had quenched. A defect's structure is a minimum from a search about one site. It needn't be the lowest there, nor its charge the stable one. The cell has one defect for about 100 O, and a uniform background cancels any charge. Its O are matched to the perfect film's by the least movement, which also names any vacant site, and a distance from the defect is from the nearest of that site and its H. r²SCAN and LAK are meta-GGAs, and HSE06 is a screened hybrid. A hyperfine coupling, as ESR or ENDOR sees it, is between the cell's one unpaired electron and a nucleus, with the atoms at rest, scalar relativity and no spin–orbit coupling. It has an isotropic (Fermi contact) part and a dipolar one, and its principal values include both. The core's polarisation is included for O, and left out for the metals. The nuclear g-factors are 5.586 for ¹H, −0.758 for ¹⁷O, 1.231 for ¹¹⁵In, 1.344 for ⁶⁹Ga and 0.350 for ⁶⁷Zn, from PySCF's table. An atom's spin is that within its own sphere, so the atoms' spins add up to less than one, and H's small sphere holds only about 37% of a neutral H atom's. The spread is the share of the atoms over which the spin lies, by the participation ratio of their spins' sizes. The pattern's standard deviation is that in field of all the ESR lines together, resolved splittings included, from the couplings of all the cell's In, Ga and H, taken as those isotopes, over all directions, at a g of 2 and in a much greater field. It isn't one line's width, and where one nucleus gives most of it, ESR may see separate lines. In, Ga and Zn count as bonded to O within 2.65, 2.35 and 2.5 Å, and to H within 2.45, 2.2 and 2.25, and H to O within 1.3.", "film's_making": "The film is modelled by 8 cubic, periodic and stoichiometric cells of 174 atoms, with no surface and no hydrogen of their own. A learned potential cooled each from a melt, at 10 K/ps from 1,900 to 700 K, at no pressure. r²SCAN relaxed the cells to zero pressure, though a cube keeps a shear stress of about 1 GPa, and aged them: it put a vacancy (neutral, and +2) or a proton at each O, or a hydride beside each metal atom, relaxed, undid that and relaxed again, and kept any form that was over 0.04 eV lower with no O–O or metal–metal bond. A wider search can still find lower ones. A sputtered or ALD film isn't made so, and its structure may differ.", "known_errors": "Such a form is almost never the stable one, and many sites have none. Of about 2,100, 99% lay over the mean of the two neighbouring charges in HSE06, and a neutral H atom by 1.7 to 3.2 eV. In eight small radicals in r²SCAN, each element's largest principal values were on average within 3% of those of PySCF with all electrons. In another, whose spin lies in a p orbital of O, r²SCAN's isotropic part there was 50% too large, and HSE06's 4%. At a Zn with spin in its d shell, the core's term that is left out can exceed the isotropic coupling. In six defects' cells in r²SCAN, four k-points moved the largest isotropic coupling by at most 3%, though in three the gap closed, so a larger cell, which wasn't tried, might not hold the electron so. LAK's and HSE06's values are at r²SCAN's structure, and would differ at their own. No second code has repeated a film.", "lab_check": "Against the largest principal values at ten nuclei, of interstitial Zn in ZnSe, H in CaF₂, muonium in MgO and the radicals ZnH, GaO and InO, HSE06's median miss was 5%, with eight within 30%, which passes our bars of 15% and three quarters. r²SCAN's was 5%, and LAK's 6%. But the only Ga and In among them, in GaO and InO, were 46 and 68% too small in HSE06, 30 and 44% in r²SCAN, and 10 and 12% in LAK. We found no measured coupling of a vacancy, or in a film.", "series": "Hyperfine couplings: oxygen vacancies in amorphous In–Ga–Zn oxide (In:Ga:Zn = 1:4:1)", "cell": {"name": "cell 4, site 159", "atoms_with_no_defect": "In12 Ga48 Zn12 O102", "side_Å": 12.87, "film's_density_g/cm³": 5.53}, "charge": "+1", "metals_about_the_vacant_site_in_the_perfect_film": "In3Ga", "atoms_within_4_Å_of_the_defect_or_described_below,_by_their_numbers_in_this_cell,_xyz_in_Å": "the vacant site: 0.00 0.00 0.00; Ga 43: 0.88 -0.73 -1.46; O 136: 2.20 0.53 -0.50; In 1: -2.08 0.99 -0.30; O 162: -2.40 -0.84 0.47; In 4: -0.96 -1.92 1.44; In 9: 1.32 2.16 0.58; O 119: -0.73 2.25 1.18; O 95: -0.07 -0.51 2.75; O 152: -0.44 -2.04 -2.04; O 155: 1.13 0.46 -2.95; O 161: 1.24 -2.53 1.52; Ga 22: 1.84 -0.83 2.50; O 147: 1.00 2.72 -1.43; O 141: 2.00 -2.25 -1.23; O 81: -1.97 1.08 -2.41; O 101: 1.85 1.23 2.53; In 3: -0.41 1.55 3.23; Ga 12: -0.57 0.98 -3.55; Ga 23: 2.53 1.66 -2.21; O 126: 3.37 -0.95 1.43; Ga 30: 2.96 -2.53 0.39; O 134: -1.77 -3.52 0.24; Ga 45: 0.61 -3.55 -1.69", "electrons": "one more than O²⁻, OH⁻, H⁻ and H₂ need", "energy_over_the_mean_of_the_two_neighbouring_charges'_forms_in_HSE06_in_dft,_which_is_positive_if_this_form_is_never_the_stable_one_eV": 1.0, "spin's_spread": {"r²SCAN": 0.063, "LAK": 0.059, "HSE06": 0.056}, "atom_with_the_most_spin_in_its_sphere": {"r²SCAN": "Ga 43", "LAK": "Ga 43", "HSE06": "Ga 43"}, "nuclei,_which_are_any_H_and_the_atoms_with_the_most_spin_or_contact_density": [{"nucleus": "⁶⁹Ga of atom 43", "neighbours": "O at 1.90, 1.92, 1.94 and 2.07 Å; nearest metal Ga at 2.84 Å", "from_the_defect_Å": 1.86, "in_the_perfect_film": "O at 1.83, 1.87, 1.87 and 1.89 Å; nearest metal Ga at 2.79 Å", "moved_from_there_Å": 0.21, "spin_in_s,_p_and_d": {"r²SCAN": "0.071 0.059 0.008", "LAK": "0.074 0.059 0.007", "HSE06": "0.072 0.059 0.009"}, "isotropic_coupling_MHz": {"r²SCAN": 1402, "LAK": 1471, "HSE06": 1389}, "principal_values_MHz": {"r²SCAN": [1362, 1364, 1481], "LAK": [1425, 1429, 1560], "HSE06": [1348, 1350, 1468]}}, {"nucleus": "¹⁷O of atom 162", "neighbours_(and_how_many_O_each_metal_has)": "In at 2.01 Å (5 O), In at 2.05 Å (5 O), In at 2.25 Å (5 O)", "from_the_defect_Å": 2.59, "in_the_perfect_film": "In at 2.03 Å (6 O), In at 2.07 Å (6 O), In at 2.22 Å (5 O)", "moved_from_there_Å": 0.28, "spin_in_s,_p_and_d": {"r²SCAN": "0.005 0.055 0.000", "LAK": "0.005 0.060 0.000", "HSE06": "0.005 0.054 0.000"}, "isotropic_coupling_MHz": {"r²SCAN": -41.8, "LAK": -42.9, "HSE06": -44.4}, "principal_values_MHz": {"r²SCAN": [-30.2, -30.9, -64.4], "LAK": [-31.6, -32.0, -65.2], "HSE06": [-32.3, -33.4, -67.6]}}, {"nucleus": "¹⁷O of atom 152", "neighbours_(and_how_many_O_each_metal_has)": "Ga at 1.88 Å (4 O), Ga at 1.94 Å (4 O), Ga at 2.15 Å (5 O)", "from_the_defect_Å": 2.92, "in_the_perfect_film": "Ga at 1.87 Å (4 O), Ga at 1.89 Å (4 O), Ga at 2.09 Å (5 O)", "moved_from_there_Å": 0.16, "spin_in_s,_p_and_d": {"r²SCAN": "0.007 0.048 0.000", "LAK": "0.007 0.053 0.000", "HSE06": "0.007 0.047 0.000"}, "isotropic_coupling_MHz": {"r²SCAN": -61.1, "LAK": -64.7, "HSE06": -61.6}, "principal_values_MHz": {"r²SCAN": [-51.4, -51.5, -80.5], "LAK": [-54.6, -54.9, -84.6], "HSE06": [-51.7, -51.9, -81.2]}}, {"nucleus": "¹¹⁵In of atom 1", "neighbours": "O at 2.01, 2.11, 2.22, 2.34 and 2.37 Å; nearest metal Ga at 2.94 Å", "from_the_defect_Å": 2.32, "in_the_perfect_film": "O at 2.03, 2.13, 2.22, 2.26, 2.41 and 2.41 Å; nearest metal Ga at 3.00 Å", "moved_from_there_Å": 0.1, "spin_in_s,_p_and_d": {"r²SCAN": "0.024 0.013 0.005", "LAK": "0.022 0.012 0.005", "HSE06": "0.028 0.014 0.005"}, "isotropic_coupling_MHz": {"r²SCAN": 766, "LAK": 635, "HSE06": 789}, "principal_values_MHz": {"r²SCAN": [746, 748, 803], "LAK": [614, 617, 676], "HSE06": [767, 770, 831]}}, {"nucleus": "¹¹⁵In of atom 9", "neighbours": "O at 2.08, 2.11, 2.14, 2.15 and 2.23 Å; nearest metal Ga at 3.08 Å", "from_the_defect_Å": 2.6, "in_the_perfect_film": "O at 2.10, 2.10, 2.18, 2.22, 2.24 and 2.32 Å; nearest metal Ga at 3.10 Å", "moved_from_there_Å": 0.29, "spin_in_s,_p_and_d": {"r²SCAN": "0.006 0.000 0.000", "LAK": "0.005 -0.001 0.000", "HSE06": "0.007 0.000 0.000"}, "isotropic_coupling_MHz": {"r²SCAN": 205, "LAK": 154, "HSE06": 204}, "principal_values_MHz": {"r²SCAN": [203, 205, 208], "LAK": [151, 153, 157], "HSE06": [201, 202, 208]}}, {"nucleus": "¹¹⁵In of atom 4", "neighbours": "O at 2.05, 2.11, 2.12, 2.15 and 2.28 Å; nearest metal Ga at 3.01 Å", "from_the_defect_Å": 2.59, "in_the_perfect_film": "O at 2.07, 2.13, 2.15, 2.16, 2.31 and 2.48 Å; nearest metal Ga at 3.06 Å", "moved_from_there_Å": 0.17, "spin_in_s,_p_and_d": {"r²SCAN": "0.004 0.001 0.001", "LAK": "0.003 -0.001 0.001", "HSE06": "0.005 0.001 0.001"}, "isotropic_coupling_MHz": {"r²SCAN": 139, "LAK": 90, "HSE06": 150}, "principal_values_MHz": {"r²SCAN": [135, 137, 146], "LAK": [85, 88, 98], "HSE06": [144, 147, 158]}}], "ESR_pattern's_standard_deviation_mT": {"whole": {"r²SCAN": 101.3, "LAK": 90.6, "HSE06": 102.7}, "without_the_nucleus_that_adds_most": {"r²SCAN": 63.9, "LAK": 62.9, "HSE06": 63.0}}, "run_times": ["r²SCAN single point with spin, and hyperfine couplings, in VASP (173 atoms): 2,692 s on 16 vCPUs (AMD EPYC).", "LAK single point with spin, and hyperfine couplings, in VASP (173 atoms): 2,866 s on 16 vCPUs (AMD EPYC).", "HSE06 single point with spin, and hyperfine couplings, in VASP (173 atoms): 4,251 s on 32 vCPUs (AMD EPYC)."]}